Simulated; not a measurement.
{"material": "amorphous SiO₂/largely crystalline HfO₂ with an oxide layer of 50% Ho and 50% W", "family": "dipole layers between amorphous silica and largely crystalline hafnia", "design": {"dopant": "W", "codopant": "Ho", "share": 50}, "added_cations_1e14_per_cm2": {"Ho": 3.63, "W": 3.63}, "method": "Learned potentials made this structure. NEP89 quenched the two films, and PET-MAD relaxed them, and then, with every mass set to 25 u, melted the middle of the stack at 5000 K, held it at 3200 K for 4.5 ps, cooled it to 1400 K in 9 ps and then to 100 K, and relaxed it. r²SCAN in our DFT code at 500 eV (PAW, Γ point, dipole correction) then relaxed it for up to 12 steps, towards 0.12 eV/Å. Atoms tagged 0 stayed where the potentials put them, and those tagged 2 moved as one body. The undoped stacks' and crystalline oxides' values were calculated beforehand in our DFT code, with the same PAW files. A threshold shift is the vacuum step of a blank, which is the same stack with a layer of HfO₂, less this stack's. The learned potential is poor for open 4f shells, so it melted Y in place of Ho, and only the DFT relaxation tells the two apart. There Ho is trivalent, with its 4f electrons held in the core, so their levels are left out of the gap.", "check_against_measurements": "This method missed its check: for six elements, differences between mean shifts were 0.32 V off, where 0.25 was allowed and predicting no change gives 0.44. That supports a large change's direction, and not its size. The other quantities are unchecked. No measured shift was compared for Ho. No measured shift was compared for W.", "limits": "There is no silicon channel, gate metal or fixed charge, and the layer was put at the interface by hand. The potentials have no explicit long-range electrostatics. PET-MAD's energies favour large dipoles more than r²SCAN's do, so it probably exaggerates differences between layers. The slab's free faces can set its gap. The melt's height is fixed by an assumed volume for each oxide, which the added thickness mostly repeats.", "note": "This is one small glass. Its step scatters from glass to glass by 0.6 to 1.2 V, depending on the layer, so only the mean of many is a prediction. A state's shares are as our DFT code divides it among the atoms, and another division would give other shares.", "caution": "Some of these results are doubtful; see the notes after them.", "zero_of_the_shifts": "The blank only adds HfO₂ to HfO₂, which should shift nothing, yet its vacuum step lies 0.26 ± 0.05 V from that of the stack with no layer, for an unknown cause. So the zero of these shifts is unsure by about that much, and those from the blank were mostly more negative than the measured ones. This layer's mean shift is negative from the blank and positive from the stack with no layer, so the calculation doesn't show which way it moves a threshold.", "threshold_shift_of_all_cells_V": {"mean": -0.226, "standard_error": 0.082, "cells": 126, "mean_from_the_stack_with_no_layer": 0.037}, "r2SCAN": {"vacuum_step_hafnia_less_silica_eV": -2.281, "slab_gap_eV": 2.908, "highest_filled_state_shares": {"Si": 0.04, "O": 0.95, "Hf": 0.0, "W": 0.0, "Ho": 0.01}, "lowest_empty_state_shares": {"Si": 0.01, "O": 0.38, "Hf": 0.02, "W": 0.58, "Ho": 0.01}, "threshold_shift_V": -0.024, "largest_force_left_eV_per_angstrom": 0.113, "dopants": {"Ho": {"effective_coordination_number": 5.54, "oxygen_bond_angstrom": 2.26, "share_of_its_oxygens_on_Si": 0.27, "share_of_its_oxygens_on_Hf": 0.55}, "W": {"effective_coordination_number": 4.8, "oxygen_bond_angstrom": 1.859, "share_of_its_oxygens_on_Si": 0.16, "share_of_its_oxygens_on_Hf": 0.42}}, "Si_O_Si_bridges": 44, "oxygens_on_one_Si": 8, "O_O_bonds": 0}, "structure_from_the_learned_potentials": {"cell_angstrom": [10.5, 10.5, 30.0], "elements": "Si O Si Si Si O O Si O O Si O O O O O Si O Si O O O O Si O Si Si O O O O Si O O O Si Si Si O O O Si Si Si Si O Si O O O O O O Si O O Si O O O O O O O O O Si O O Si O O Hf Hf O O O O Hf O Hf O O O O O O O Hf O O O O Hf Hf O O O Hf Hf O O Hf Hf O O O Hf O O O O O O O Hf Hf O Hf O O O O O O O O Hf O Hf O Hf Hf O O Hf O Hf O Hf O Hf Hf O O O O W O W O O W O O O O O O O Ho O O O Ho W O Ho Ho O", "tags": "00010100000110000111010101100011010000111011011010101100001101001110101121222121112211121121222212212221221122112221221111221112121121122122111111111111111111111111111111", "positions_angstrom": [[4.517, 4.554, 6.221], [3.075, 4.313, 6.914], [4.161, 9.939, 6.238], [8.1, 7.341, 12.475], [8.043, 7.101, 6.303], [4.132, 0.786, 10.277], [4.951, 3.144, 5.564], [3.866, 0.668, 8.719], [1.1, 3.578, 8.581], [8.564, 9.489, 8.669], [5.426, 1.963, 6.581], [7.925, 0.084, 10.972], [9.32, 1.687, 12.333], [9.339, 2.092, 8.309], [1.422, 2.11, 6.473], [8.844, 5.83, 5.707], [1.598, 0.598, 7.054], [7.501, 8.309, 13.61], [3.462, 0.804, 11.773], [8.505, 8.063, 11.079], [9.036, 8.365, 6.365], [2.64, 8.588, 10.91], [6.899, 2.22, 7.147], [9.371, 5.273, 14.17], [2.257, 0.732, 8.532], [5.654, 6.216, 11.221], [8.867, 9.446, 10.291], [7.51, 6.721, 7.801], [4.508, 1.939, 7.935], [8.569, 0.456, 6.412], [0.954, 8.504, 12.799], [1.294, 9.394, 11.454], [5.689, 4.797, 7.328], [0.911, 3.418, 12.53], [2.621, 10.382, 6.018], [6.006, 6.187, 8.1], [9.541, 4.578, 6.422], [8.461, 1.982, 6.928], [5.161, 7.777, 11.272], [5.883, 5.944, 9.655], [10.493, 9.562, 10.515], [9.264, 9.726, 7.202], [1.603, 4.518, 13.494], [1.883, 7.353, 13.488], [1.624, 3.633, 7.028], [1.869, 0.375, 11.764], [7.766, 1.152, 12.204], [5.227, 0.574, 5.766], [7.054, 6.174, 12.066], [0.638, 4.596, 6.163], [0.405, 4.919, 14.621], [5.017, 7.252, 7.379], [7.424, 0.347, 13.624], [3.949, 8.57, 11.908], [9.304, 4.631, 8.056], [4.519, 5.859, 5.23], [5.155, 7.275, 5.752], [0.322, 10.137, 7.247], [9.329, 6.61, 13.279], [4.307, 10.049, 12.432], [6.736, 7.377, 5.369], [1.932, 7.246, 15.115], [4.384, 8.617, 5.331], [4.37, 9.854, 7.877], [1.705, 5.953, 12.702], [9.726, 3.585, 10.529], [9.857, 3.185, 12.109], [8.979, 3.137, 5.906], [3.481, 7.842, 13.328], [10.008, 3.449, 8.941], [3.624, 2.138, 12.562], [8.941, 4.058, 13.18], [3.622, 2.885, 23.25], [1.851, 6.563, 20.562], [8.865, 1.474, 22.765], [3.624, 1.513, 24.724], [1.875, 4.003, 22.948], [8.684, 5.234, 18.707], [0.123, 2.888, 23.246], [7.097, 0.105, 21.038], [5.324, 1.22, 20.636], [5.732, 9.232, 15.369], [5.371, 1.474, 22.764], [3.62, 6.773, 24.695], [7.131, 5.32, 20.819], [0.004, 7.822, 21.026], [6.729, 6.246, 17.113], [1.877, 9.26, 22.936], [5.358, 6.462, 20.636], [2.198, 9.963, 14.974], [7.123, 4.334, 24.769], [1.919, 5.189, 18.861], [3.619, 4.331, 24.77], [0.126, 8.143, 23.216], [5.371, 5.481, 24.334], [8.871, 4.0, 22.954], [10.404, 6.658, 17.102], [3.628, 9.569, 24.754], [8.875, 0.218, 24.342], [7.074, 9.223, 19.562], [5.37, 4.001, 22.958], [0.125, 4.333, 24.763], [7.125, 8.14, 23.22], [3.62, 3.892, 19.38], [0.122, 6.773, 24.688], [5.368, 6.728, 22.742], [9.666, 9.576, 14.711], [8.847, 6.459, 20.61], [5.38, 9.258, 22.939], [1.875, 6.733, 22.738], [3.469, 9.165, 17.295], [8.59, 7.713, 18.893], [7.12, 1.515, 24.726], [0.127, 9.571, 24.754], [0.124, 1.514, 24.715], [8.873, 1.232, 20.592], [3.627, 8.14, 23.218], [7.12, 6.773, 24.697], [7.042, 3.85, 19.356], [3.694, 7.864, 21.077], [8.865, 2.616, 18.97], [5.318, 2.628, 19.251], [8.867, 6.729, 22.739], [7.129, 9.57, 24.76], [0.076, 5.357, 20.618], [5.353, 5.116, 18.997], [0.268, 0.168, 20.492], [1.874, 5.481, 24.327], [8.657, 10.353, 19.08], [7.12, 2.887, 23.251], [0.053, 2.65, 21.057], [3.745, 8.395, 15.595], [8.872, 5.481, 24.329], [3.394, 0.134, 20.43], [7.175, 7.863, 21.104], [5.378, 0.219, 24.343], [1.878, 1.477, 22.763], [0.211, 3.874, 19.2], [8.875, 9.258, 22.937], [1.878, 0.219, 24.34], [5.48, 10.348, 19.095], [1.829, 1.38, 20.724], [3.812, 9.013, 19.236], [7.185, 2.602, 21.031], [1.898, 2.631, 19.159], [3.844, 4.078, 17.24], [3.581, 5.354, 20.803], [5.41, 4.982, 16.7], [6.808, 3.664, 17.263], [7.477, 9.644, 15.017], [0.143, 3.798, 17.218], [7.857, 0.466, 16.186], [0.525, 10.44, 15.471], [5.69, 4.472, 15.054], [4.669, 5.16, 11.853], [0.034, 1.651, 15.383], [4.243, 6.505, 16.303], [3.62, 2.624, 21.137], [5.466, 7.824, 19.154], [2.822, 4.24, 14.467], [1.86, 5.232, 16.437], [6.679, 2.299, 12.149], [0.473, 10.088, 17.201], [8.213, 8.17, 16.298], [8.856, 2.652, 16.671], [8.622, 6.628, 17.153], [1.965, 8.019, 19.194], [5.079, 3.514, 13.07], [10.492, 9.042, 19.064], [8.605, 5.322, 15.611]]}, "structure_after_r2SCAN": {"cell_angstrom": [10.5, 10.5, 30.0], "elements": "Si O Si Si Si O O Si O O Si O O O O O Si O Si O O O O Si O Si Si O O O O Si O O O Si Si Si O O O Si Si Si Si O Si O O O O O O Si O O Si O O O O O O O O O Si O O Si O O Hf Hf O O O O Hf O Hf O O O O O O O Hf O O O O Hf Hf O O O Hf Hf O O Hf Hf O O O Hf O O O O O O O Hf Hf O Hf O O O O O O O O Hf O Hf O Hf Hf O O Hf O Hf O Hf O Hf Hf O O O O W O W O O W O O O O O O O Ho O O O Ho W O Ho Ho O", "tags": "00010100000110000111010101100011010000111011011010101100001101001110101121222121112211121121222212212221221122112221221111221112121121122122111111111111111111111111111111", "positions_angstrom": [[4.517, 4.554, 6.221], [3.075, 4.313, 6.914], [4.161, 9.939, 6.238], [8.142, 7.364, 12.39], [8.043, 7.101, 6.303], [4.155, 0.805, 10.272], [4.951, 3.144, 5.564], [3.866, 0.668, 8.719], [1.1, 3.578, 8.581], [8.564, 9.489, 8.669], [5.426, 1.963, 6.581], [7.94, 0.085, 10.927], [9.343, 1.66, 12.312], [9.339, 2.092, 8.309], [1.422, 2.11, 6.473], [8.844, 5.83, 5.707], [1.598, 0.598, 7.054], [7.525, 8.357, 13.493], [3.493, 0.834, 11.767], [8.595, 8.07, 11.017], [9.036, 8.365, 6.365], [2.695, 8.686, 10.781], [6.899, 2.22, 7.147], [9.404, 5.276, 14.054], [2.257, 0.732, 8.532], [5.666, 6.266, 11.187], [8.909, 9.472, 10.256], [7.51, 6.721, 7.801], [4.508, 1.939, 7.935], [8.569, 0.456, 6.412], [0.98, 8.483, 12.638], [1.334, 9.449, 11.356], [5.689, 4.797, 7.328], [0.937, 3.386, 12.453], [2.621, 10.382, 6.018], [6.006, 6.187, 8.1], [9.541, 4.578, 6.422], [8.461, 1.982, 6.928], [5.222, 7.843, 11.185], [5.877, 5.914, 9.646], [10.527, 9.655, 10.442], [9.264, 9.726, 7.202], [1.638, 4.519, 13.364], [1.899, 7.332, 13.326], [1.624, 3.633, 7.028], [1.9, 0.413, 11.755], [7.777, 1.18, 12.115], [5.227, 0.574, 5.766], [7.079, 6.208, 12.006], [0.638, 4.596, 6.163], [0.437, 4.948, 14.48], [5.017, 7.252, 7.379], [7.357, 0.405, 13.518], [3.985, 8.618, 11.795], [9.304, 4.631, 8.056], [4.519, 5.859, 5.23], [5.155, 7.275, 5.752], [0.322, 10.137, 7.247], [9.358, 6.623, 13.191], [4.328, 10.066, 12.417], [6.736, 7.377, 5.369], [1.939, 7.246, 14.954], [4.384, 8.617, 5.331], [4.37, 9.854, 7.877], [1.723, 5.933, 12.54], [9.704, 3.584, 10.514], [9.878, 3.152, 12.065], [8.979, 3.137, 5.906], [3.492, 7.824, 13.166], [10.008, 3.449, 8.941], [3.683, 2.169, 12.552], [8.96, 4.038, 13.117], [3.546, 2.825, 22.98], [1.795, 6.528, 20.3], [8.789, 1.414, 22.495], [3.548, 1.452, 24.454], [1.799, 3.942, 22.678], [8.691, 5.197, 18.496], [0.047, 2.828, 22.976], [7.032, 0.061, 20.784], [5.258, 1.188, 20.364], [5.735, 9.279, 15.246], [5.294, 1.414, 22.494], [3.544, 6.712, 24.425], [7.076, 5.274, 20.559], [-0.063, 7.791, 20.758], [6.735, 6.256, 16.948], [1.801, 9.199, 22.666], [5.306, 6.424, 20.371], [2.209, 9.997, 14.759], [7.046, 4.273, 24.499], [1.864, 5.166, 18.627], [3.543, 4.27, 24.5], [0.049, 8.082, 22.946], [5.294, 5.42, 24.064], [8.795, 3.94, 22.684], [10.399, 6.682, 16.937], [3.552, 9.508, 24.484], [8.799, 0.158, 24.072], [7.0, 9.191, 19.318], [5.294, 3.94, 22.688], [0.048, 4.273, 24.493], [7.049, 8.079, 22.95], [3.559, 3.855, 19.119], [0.046, 6.712, 24.418], [5.292, 6.667, 22.472], [9.672, 9.627, 14.537], [8.797, 6.412, 20.368], [5.304, 9.197, 22.669], [1.798, 6.672, 22.468], [3.412, 9.196, 17.075], [8.536, 7.683, 18.683], [7.044, 1.454, 24.456], [0.05, 9.51, 24.484], [0.048, 1.454, 24.445], [8.812, 1.182, 20.307], [3.55, 8.08, 22.948], [7.044, 6.713, 24.427], [6.992, 3.814, 19.091], [3.618, 7.814, 20.819], [8.815, 2.577, 18.688], [5.259, 2.602, 18.987], [8.79, 6.669, 22.469], [7.053, 9.509, 24.49], [0.029, 5.316, 20.4], [5.307, 5.093, 18.739], [0.21, 0.129, 20.184], [1.798, 5.42, 24.057], [8.59, 10.297, 18.825], [7.044, 2.826, 22.981], [-0.019, 2.602, 20.792], [3.736, 8.465, 15.378], [8.796, 5.42, 24.059], [3.32, 0.102, 20.176], [7.098, 7.815, 20.848], [5.301, 0.158, 24.073], [1.802, 1.416, 22.493], [0.153, 3.855, 18.957], [8.799, 9.197, 22.667], [1.802, 0.158, 24.07], [5.41, 10.318, 18.851], [1.758, 1.342, 20.448], [3.737, 8.985, 19.001], [7.121, 2.55, 20.752], [1.842, 2.605, 18.895], [3.806, 4.102, 17.001], [3.533, 5.311, 20.542], [5.365, 5.038, 16.494], [6.782, 3.675, 17.02], [7.476, 9.685, 14.887], [0.114, 3.806, 16.984], [7.885, 0.508, 16.042], [0.541, 10.485, 15.286], [5.7, 4.549, 14.848], [4.662, 5.253, 11.859], [0.054, 1.692, 15.204], [4.268, 6.559, 16.116], [3.552, 2.579, 20.869], [5.387, 7.797, 18.908], [2.834, 4.279, 14.365], [1.839, 5.243, 16.255], [6.741, 2.37, 11.99], [0.5, 10.118, 17.015], [8.229, 8.182, 16.104], [8.828, 2.706, 16.416], [8.61, 6.631, 16.963], [1.9, 7.985, 18.939], [5.166, 3.545, 12.923], [10.427, 8.996, 18.79], [8.612, 5.299, 15.473]]}, "notes_on_the_results": {"known_limit": "Where our DFT code holds a lanthanide's 4f shell in the core, it uses pslibrary's PAW files with an added f projector. That projector was set by agreement with VASP, so a repeat in VASP isn't wholly independent. "}, "run_times": ["melt and quench of 2 cells with the learned potential PET-MAD, 64 runs (170 atoms): 2,266 to 6,085 s each on 4 vCPUs (AMD EPYC, Intel Xeon).", "r²SCAN relaxation in our DFT code, 127 runs (170 atoms): 151 to 2,371 s each on 16 vCPUs (AMD EPYC, Intel Xeon).", "HSE06 single point in our DFT code, 4 runs (170 atoms): 523 to 592 s each on 16 vCPUs (AMD EPYC)."]}